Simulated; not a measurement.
{"film": "amorphous InGaZnO₄ (cooled at 3 K/ps)", "defect": "one H in an oxygen vacancy", "method": "Plane-wave PAW DFT in VASP 6.6.1, with the potentials In_d, Ga_d_GW, Zn, O and H, at 450 eV, in a periodic amorphous cell of about 72 metal atoms, made self-consistent at the one k-point (¼, ¼, ¼). Each run begins with a rough one in PBEsol, which in a charged cell gives a BRMIX warning, as it starts from neutral atoms. Every run is a single point at a structure that r²SCAN relaxed in our DFT code, in a cell that a learned potential had quenched. A defect's structure is a minimum from a search about one site. It needn't be the lowest there, nor its charge the stable one. The cell has one defect for about 100 O, and a uniform background cancels any charge. Its O are matched to the perfect film's by the least movement, which also names any vacant site, and a distance from the defect is from the nearest of that site and its H. r²SCAN and LAK are meta-GGAs, and HSE06 is a screened hybrid. A quadrupole coupling, as NMR sees it, is C_Q = eQV_zz/h, where V_zz is the largest principal value in size of the electric field gradient at the nucleus, with the atoms at rest and no spin. η is that tensor's asymmetry, from 0 to 1, and near 1 the sign of C_Q means little. Q is 2.85783 for ²H, −25.58 for ¹⁷O, 772 for ¹¹⁵In, 107 for ⁷¹Ga and 122 for ⁶⁷Zn, in mb (Pyykkö, Mol. Phys. 116, 1328, 2018), the last good to 8%. The cores are frozen, so their polarisation is left out. The atoms described are any H, any hydroxyl's O, the nearest metal to any H on metal and, where electrons are trapped, the nearby metal or pair of metals whose spheres gain most s electrons in r²SCAN. Beside an H, those must also match the metals that hold the electrons in our DFT code. If that leaves no O or no metal, the most changed one is added, which is that within 4 Å whose 1s level the defect moves most, up or down. In, Ga and Zn count as bonded to O within 2.65, 2.35 and 2.5 Å, and to H within 2.45, 2.2 and 2.25, and H to O within 1.3.", "film's_making": "The film is modelled by 8 cubic, periodic and stoichiometric cells of 168 atoms, with no surface and no hydrogen of their own. A learned potential cooled each from a melt, at 3 K/ps from 1,900 to 700 K, at no pressure. r²SCAN relaxed the cells to zero pressure, though a cube keeps a shear stress of about 1 GPa, and aged them: it put a vacancy (neutral, and +2) or a proton at each O, or a hydride beside each metal atom, relaxed, undid that and relaxed again, and kept any form that was over 0.04 eV lower with no O–O or metal–metal bond. A wider search can still find lower ones. A sputtered or ALD film isn't made so, and its structure may differ.", "known_errors": "Against PySCF's r²SCAN with all electrons in 11 small molecules, the gradients at In, Ga and Zn were on average 10 to 12% too small with the usual potentials, and 2 to 4% with semicore ones, which free the next s and p shells. With either they were about 4% too small at O, and 3% too large at H. In four cells of amorphous InGaZnO₄, semicore potentials raised In's by 10%, Ga's by 9% and Zn's by 4%. No value here is corrected for that. In five defects' cells with the usual potentials, a cutoff of 600 eV or four k-points moved an element's in r²SCAN by under 1% on average. No larger cell was tried, and no second code has repeated a film.", "lab_check": "Against seven measured couplings of Zn, Ga and O in crystalline oxides and hydroxides, r²SCAN's median miss was 20%, which misses our bar of 15%, LAK's 20% and HSE06's 18%. r²SCAN's were 20 to 26% too small at three Ga, 43% at the one Zn, and up to 17% too large at three O. With semicore potentials, which we tried afterwards, its median miss was 18%. We found none at In or H, or in a film.", "series": "Quadrupole couplings: single H atoms in oxygen vacancies in amorphous InGaZnO₄ (cooled at 3 K/ps)", "cell": {"name": "cell 1, site 140", "atoms_with_no_defect": "In24 Ga24 Zn24 O96", "side_Å": 12.86, "film's_density_g/cm³": 5.88}, "charge": "+1", "hydrogen_is": "H on metal", "metals_about_the_vacant_site_in_the_perfect_film": "GaZn2", "atoms_within_4_Å_of_the_defect_or_described_below,_by_their_numbers_in_this_cell,_xyz_in_Å": "the vacant site: 0.05 0.31 -0.02; H 167: 0.00 0.00 0.00; Ga 41: 0.82 0.29 1.30; Zn 60: -1.19 1.88 -0.16; O 84: 0.06 1.67 -1.89; Zn 57: -1.12 -2.04 -0.15; O 151: -1.25 -1.23 -1.87; O 74: -1.62 1.33 1.72; O 162: 1.05 2.09 1.84; Ga 35: 1.98 1.37 -1.86; O 154: -2.10 -1.29 1.48; O 155: 0.67 -1.05 2.60; O 124: 2.68 -0.10 1.13; Ga 31: -0.90 0.35 -2.81; O 89: 2.49 -0.43 -1.74; O 144: 0.57 -3.14 0.25; O 163: -2.98 1.21 -0.62; Ga 29: -3.11 0.26 1.03; O 159: 2.81 2.24 -0.51; O 78: -0.97 3.79 -0.29; Ga 38: 3.57 -0.90 -0.27; Zn 52: -1.15 -1.26 3.31; In 18: 3.18 1.93 1.72; In 7: 1.96 -2.86 1.87", "about_this_form": ["The film doesn't go back once this defect is undone, so its changes include a lasting rearrangement."], "nuclei": [{"nucleus": "²H of atom 167", "is": "an H on metal", "neighbours_(and_how_many_O_each_metal_has)": "Ga at 1.56 Å (3 O), Zn at 2.23 Å (4 O); nearest O at 2.52 and 2.56 Å", "C_Q_MHz": {"r²SCAN": 0.071, "LAK": 0.074, "HSE06": 0.071}, "η": {"r²SCAN": 0.14, "LAK": 0.14, "HSE06": 0.16}}, {"nucleus": "¹⁷O of atom 74", "is": "the most changed O within 4 Å", "neighbours_(and_how_many_O_each_metal_has)": "Ga at 1.96 Å (5 O), Zn at 2.00 Å (4 O), In at 2.08 Å (4 O)", "from_the_defect_Å": 2.62, "in_the_perfect_film": "Ga at 1.90 Å (4 O), Ga at 2.03 Å (5 O), In at 2.11 Å (4 O)", "moved_from_there_Å": 0.43, "in_the_perfect_film_in_r²SCAN": {"C_Q_MHz": 4.05, "η": 0.57}, "C_Q_MHz": {"r²SCAN": 4.48, "LAK": 4.21, "HSE06": 4.63}, "η": {"r²SCAN": 0.94, "LAK": 0.94, "HSE06": 0.95}}, {"nucleus": "⁷¹Ga of atom 41", "is": "the nearest metal to an H on metal", "neighbours": "O at 1.87, 1.89 and 1.91 Å; H at 1.56 Å; nearest metal In at 2.91 Å", "from_the_defect_Å": 1.53, "in_the_perfect_film": "O at 1.80, 1.84, 1.87 and 1.90 Å; nearest metal Zn at 2.83 Å", "moved_from_there_Å": 0.84, "in_the_perfect_film_in_r²SCAN": {"C_Q_MHz": 13.7, "η": 0.42}, "C_Q_MHz": {"r²SCAN": 21.3, "LAK": 21.6, "HSE06": 21.9}, "η": {"r²SCAN": 0.91, "LAK": 0.9, "HSE06": 0.9}}], "other_atoms_within_4_Å": {"columns": "the atom (and its neighbours), its distance from the defect in Å, C_Q in MHz in the perfect film in r²SCAN, the same here in r²SCAN, LAK and HSE06, and η here in r²SCAN", "rows": ["Zn 60 (4 O and 1 H, was 4 O) 2.00 31.1 -17.0 -17.4 -17.6 0.79", "O 84 (Ga2Zn2) 2.30 4.86 3.35 3.19 3.48 0.84", "Zn 57 (4 O) 2.33 15.9 20.1 20.6 20.5 0.84", "O 151 (InGaZn) 2.56 4.95 5.65 5.25 5.88 0.57", "O 162 (In2Ga) 2.77 5.22 4.58 4.26 4.81 0.86", "Ga 35 (4 O) 2.87 13.9 -13.5 -13.6 -14.2 0.60", "O 154 (GaZn3) 2.88 2.30 2.65 2.62 2.65 0.07", "O 155 (InGaZn2) 2.88 -2.28 -1.53 -1.54 -1.59 0.12", "O 124 (InGa2, was In2Ga) 2.90 4.98 -3.99 -3.82 -4.11 0.94", "Ga 31 (4 O) 2.94 19.0 19.7 19.9 20.7 0.82", "O 89 (InGa2) 3.07 6.04 5.86 5.48 6.08 0.29", "O 144 (In2GaZn) 3.20 1.69 2.13 2.05 2.13 0.30", "O 163 (Ga2Zn) 3.21 5.43 4.79 -4.52 4.96 0.97", "Ga 29 (5 O) 3.29 -16.5 -7.5 -7.6 -7.8 0.57", "O 159 (InGaZn) 3.40 4.55 -4.78 -4.50 -4.98 0.75", "O 78 (In2Zn2) 3.64 2.21 -2.08 -1.96 -2.21 0.56", "Ga 38 (4 O) 3.69 15.9 -9.7 -9.8 -10.2 0.98", "Zn 52 (4 O) 3.72 27.5 26.6 27.2 26.8 0.52", "In 18 (6 O) 3.93 -142 193 190 203 0.81", "In 7 (6 O) 3.94 -260 -254 -252 -267 0.38"]}, "run_times": ["r²SCAN ground state, with core levels and field gradients, in VASP, 2 runs (168 atoms): 471 to 706 s each on 16 vCPUs (AMD EPYC, Intel Xeon).", "LAK ground state, with core levels and field gradients, in VASP (168 atoms): 607 s on 16 vCPUs (AMD EPYC).", "HSE06 ground state, with core levels and field gradients, in VASP (168 atoms): 4,542 s on 16 vCPUs (AMD EPYC)."]}